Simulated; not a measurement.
{"formula": "NiO", "space_group": "Fm-3m", "property": "a first look at the phonon spectrum and its stability", "method": {"name": "harmonic phonons in a learned potential, starting from the crystal as relaxed in r²SCAN+U (U = 2.4 eV on Ni)", "program": "the learned potential PET-OMat", "settings": {"potential": "PET-OMat"}, "run_in": "PET-OMat", "by_quantity": ["standard entropy: PET-OMat, harmonic, on a structure that the potential relaxed and DFT didn't, at 298 K", "heat capacity: PET-OMat, harmonic, at constant volume, on a structure that the potential relaxed and DFT didn't, at 298 K", "highest phonon at Γ without LO–TO splitting: PET-OMat, harmonic, on a structure that the potential relaxed and DFT didn't"], "in_general": "The potential, and not DFT, relaxes the crystal. Force constants come from moving each atom in a supercell. A potential has no electric fields or spins, so the LO–TO splitting is missing. In PET-MAD, 14 of 217 non-magnetic crystals known at room temperature have imaginary modes, and nine in ten of the stable ones' entropies lie within 8% of measured ones (CRC Handbook; Robie and Hemingway, 1995). The potential gives the forces, and no DFT is run. Our own scripts relax the crystal, and find the force constants and frequencies at the calculated wavevectors. phonopy interpolates, and the scripts sum over its modes."}, "notes": ["Dispersion: every mode's frequency in cm⁻¹ along three lines from Γ, in the reciprocal axes of the conventional cell, up to the wave that doubles the primitive cell. A point with * is interpolated."], "values": {"has_no_imaginary_phonon_by_a_learned_potential": true, "lowest_optical_phonon_at_Γ_(negative_if_imaginary)_by_a_learned_potential_in_cm⁻¹": 329, "highest_phonon_at_Γ_without_the_LO_shift_by_a_learned_potential_in_cm⁻¹": 329, "lowest_phonon_among_the_waves_that_double_the_cell_(negative_if_imaginary)_by_a_learned_potential_in_cm⁻¹": 153, "most_imaginary_phonon_(negative_or_0_if_there_is_none)_by_a_learned_potential_in_cm⁻¹": 0, "top_of_the_phonon_spectrum_by_a_learned_potential_in_cm⁻¹": 551, "mean_phonon_frequency_by_a_learned_potential_in_cm⁻¹": 301, "ratio_of_the_lowest_phonon_gap's_upper_edge_to_its_lower_(1_if_there_is_no_gap)_by_a_learned_potential": 1.02, "zero-point_energy_by_a_learned_potential_in_meV_per_atom": 56.0, "vibrational_entropy_at_298_K_by_a_learned_potential_in_J/(K·mol_of_atoms)": 20.3, "harmonic_heat_capacity_at_298_K_by_a_learned_potential_in_J/(K·mol_of_atoms)": 20.7}, "structure": {"cell": {"a": 4.183}, "sites": [["Ni", "4a", 0, 0, 0], ["O", "4b", 0.5, 0.5, 0.5]], "relaxed_in": "r²SCAN+U (U = 2.4 eV on Ni)", "starting_structure": "a measured one from the Crystallography Open Database"}, "notes_on_the_results": {"notes": ["Harmonic phonons in the learned potential PET-OMat, which learned PBE, from moving each atom in a supercell at least 14 Å across. The potential itself relaxed the crystal, to 9.42 Å³ per atom, and every value here is for that structure, which DFT didn't relax. The potential has no electric fields, so a polar insulator's LO–TO splitting is missing, and the top of its spectrum may be too low. PET-OMat learned the oxides and fluorides of Ni with a Hubbard U. PET-OMat takes no spins as input, and learned mostly from parallel ones.", "Stability: no mode is imaginary at the wavevectors that were calculated, and the interpolation finds none between them, though it can miss a weak instability to a uniform strain.", "At Γ the optical modes are at 329 (×3) cm⁻¹. The whole spectrum's top is 551 cm⁻¹.", "On the zone's boundary, where a wave doubles the cell, the lowest mode at each point is 153 cm⁻¹ at X and 186 cm⁻¹ at L. The softest has 90% of its kinetic energy on Ni and 10% on O, and moves the atoms mostly across the wavevector. Ni moves furthest.", "Branches, with each element's share of their kinetic energy: 3 from 0 to 310 cm⁻¹ (94% Ni); 3 from 317 to 551 cm⁻¹ (94% O). The gap between them is 7 cm⁻¹ wide, and the frequency of its upper edge is 1.02 times that of its lower edge.", "The mean frequency is 301 cm⁻¹. By element it is 207 for Ni and 394 for O. At 298 K the root-mean-square displacement along one axis is 0.065 Å for Ni and 0.071 Å for O.", "The zero-point energy is 56.0 meV per atom, and the vibrational free energy, with it, is 29 meV per atom at 298 K, −61 at 600 K and −239 at 1000 K. At 298 K the entropy is 20.3 and the heat capacity at constant volume 20.7 J/(K·mol of atoms), which is 83% of 3R. These leave out anharmonicity, thermal expansion and any part of the electrons or spins.", "Along (ζ, 0, 0), ζ = 0: 0 (×3), 329 (×3); ζ = 1/4*: 76 (×2), 128, 343 (×2), 460; ζ = 1/2: 118 (×2), 225, 358 (×2), 499; ζ = 3/4*: 145 (×2), 247, 384 (×2), 477; ζ = 1: 153 (×2), 238, 398 (×2), 470.", "Along (ζ, ζ, 0), ζ = 0: as above; ζ = 1/4: 95, 112, 172, 321, 344, 533; ζ = 1/2: 177, 181, 263, 327, 388, 504; ζ = 3/4: 169, 222, 224, 372, 445, 453; ζ = 1: 153 (×2), 238, 398 (×2), 470.", "Along (ζ, ζ, ζ), ζ = 0: as above; ζ = 1/8*: 71 (×2), 109, 331 (×2), 459; ζ = 1/4*: 128 (×2), 201, 329 (×2), 550; ζ = 3/8*: 169 (×2), 283, 320 (×2), 530; ζ = 1/2: 186 (×2), 310, 317 (×2), 525."]}, "run_times": {"this_calculation": ["The learned potential PET-OMat, relaxation, and finite-displacement phonons in a supercell (256 atoms, 12 displacements): 23 s on 4 vCPUs (AMD EPYC).", "phonopy, phonon spectrum and thermal properties from given force constants (2 atoms): 2 s on 4 vCPUs (AMD EPYC).", "phonopy, phonon dispersion from given force constants (2 atoms): 2 s on 4 vCPUs (AMD EPYC).", "Together these used 1.8 vCPU-minutes."]}}